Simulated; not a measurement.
{"formula": "HfZrNi6", "space_group": "P6_3/mmc", "property": "optical response and colour of a metal", "method": {"name": "r²SCAN", "program": "dft", "known_error": "In our tests on 21 metals, its reflectance near 633 nm missed the measured one by 4 percentage points in the median, but by 19 to 28 in copper, TiN and AuAl₂, and in an earlier test by 38 in VN."}, "notes": ["The spectrum is that of independent particles, without local fields or spin–orbit coupling. The free electrons' damping isn't calculated, but taken as 0.1 eV. The transitions between bands are smeared by 0.1 eV, and their lifetimes, which would smooth peaks and dips, are left out.", "A reflectance is a flat surface's at normal incidence, and the colour is that of its mirror reflection in daylight. They and ε are means over polarisations. The film is free-standing and has that mean ε, and the sunlight is AM1.5G. The sphere is far smaller than the wavelength, and a value for a range is a mean over photon energy.", "The lowest plasmon is taken as the first energy at which ε₁ rises through zero with an ε₂ under 2, or under 5 if that zero is sharp. The strongest peak of energy loss can lie far higher. Over 8 eV ε₁ often grazes zero, so the plasmon can be many eV wide, and another zero could have counted. Its energy hasn't been tested against measurement."], "values": {"unscreened_plasma_energy_of_free_electrons_eV": 2.46, "least_unscreened_plasma_energy_over_polarisations_eV": 2.37, "polarisation_of_plasmon_and_onset": "none, as they are those of the mean ε", "lowest_plasmon_eV": 10.17, "interband_onset_eV": null, "reflectance_percent": {"450 nm": 65, "550 nm": 61, "633 nm": 60, "650 nm": 61}, "permittivity_at_633_nm": {"ε1": 13, "ε2": 39}, "interband_ε2": {"0.5 eV": 11, "0.75 eV": 19, "1 eV": 22, "1.25 eV": 28, "1.5 eV": 32, "2 eV": 38, "3 eV": 22, "5 eV": 8.1}, "colour_CIELAB": {"L*": 83, "a*": -1, "b*": -2, "C*": 3}, "sunlight_absorbed_by_an_opaque_piece_percent": 41, "daylight_through_a_10_nm_film_percent": 10, "width_of_hyperbolic_range_eV": 0.0, "absorption_of_a_small_sphere_in_water_um2_per_um3": {"400 to 700 nm": 7.9, "700 to 1350 nm": 2.0}, "mean_interband_ε2_from_800_to_2500_nm": 23}, "structure": {"cell": {"a": 5.248, "c": 8.51}, "sites": [["Hf", "2a", 0, 0, 0], ["Zr", "2c", "1/3", "2/3", 0.25], ["Ni", "6g", 0.5, 0, 0], ["Ni", "6h", 0.8221, 0.6442, 0.25]], "relaxed_in": "r²SCAN", "starting_structure": "a calculated one, made by putting other elements into a structure from the Materials Project or the Crystallography Open Database and relaxing it with the learned potential PET-OMat"}, "ground_state": {"method": "r²SCAN", "program": "dft", "energy_above_hull_meV_per_atom": 5, "magnetic_order": "none"}, "notes_on_the_results": {"notes": ["The free electrons' plasma energy is 2.46 eV (2.4 across c and 2.6 along c). The mean ε₁ first rises through zero at 0.37 eV, but with an ε₂ of 23 that is too damped to count as a plasmon. The lowest zero that is sharp, or has little loss, is the plasmon at 10.17 eV.", "Up to 8 eV, the mean ε₂ of the transitions between bands has a local peak of 42 at 1.8 eV. It is already over 1 at 0.3 eV, the lowest energy that is looked at, so no onset is given. A clear window, in which it stays under 1 just above the plasmon, is looked for only where the plasmon lies under 5 eV.", "At 633 nm, depending on the polarisation, it reflects 61% across c and 59% along c, a contrast of 2 points.", "The absorption of a small sphere of it in water has no strong, clear peak between 0.5 and 5 eV, but rises to 64 μm² per μm³ by 5 eV. The sphere's plasmon needs ε₁ near −3.5 and a small ε₂.", "From 2.48 eV to 2.60 eV, ε₁ is negative for one polarisation and positive for another, and that is the widest of several such stretches. But to count as hyperbolic it has to be larger in size than ε₂ in both, and no such range is 0.05 eV wide. Within that stretch it comes nearest at 2.56 eV, where ε is −6.5 + 38i across c and 0.65 + 29i along c."]}, "run_times": {"this_property": ["r²SCAN single point with independent-particle optics (16 atoms, 405 k-points, 292 bands, k·p interpolation between the k-points): 8.8 min on 4 vCPUs (Intel Xeon)."]}}